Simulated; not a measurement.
{"formula": "Cr2GeC", "space_group": "P6_3/mmc", "property": "the elastic constants, and the bulk, shear and Young's moduli", "method": {"name": "small strains, starting from the crystal as relaxed in r²SCAN", "program": "our DFT code", "run_in": "r²SCAN", "as_run": ["Our DFT code strained the relaxed crystal, in r²SCAN."], "in_general": "The cell is strained slightly along each independent direction, its atoms are relaxed, and the elastic constants are read from the stresses, in the ground state's own method and magnetic order. The moduli are Hill's means for a dense polycrystal at 0 K. They say how a perfect crystal gives at first, and nothing of when it yields or breaks. Our DFT code, VASP or ABINIT gives the forces and stresses, and our own scripts fit the constants to them. Outside our DFT code they also relax the atoms, and they correct VASP's stress for its cutoff."}, "notes": ["Our DFT code strained the relaxed crystal, in r²SCAN."], "values": {"bulk_modulus_in_GPa": 95, "shear_modulus_in_GPa": 83, "Young's_modulus_in_GPa": 192}, "structure": {"cell": {"a": 3.024, "c": 12.039}, "sites": [["Cr", "4f", "1/3", "2/3", 0.585], ["Ge", "2c", "1/3", "2/3", 0.25], ["C", "2a", 0, 0, 0]], "relaxed_in": "r²SCAN", "starting_structure": "a calculated one from the Materials Project"}, "notes_on_the_results": {"notes": ["Elastic constants in GPa (atoms relaxed under strains of about 2%, x along a and y in the plane of a and b): C₁₁ = 209, C₁₂ = 76.5, C₁₃ = 25.5, C₃₃ = 190, C₄₄ = 97.4.", "A polycrystal, by Hill's mean: bulk modulus 94.9 GPa, shear modulus 82.7 GPa, Young's modulus 192 GPa, Poisson's ratio 0.16."]}, "run_times": {"this_calculation": ["Our DFT code, r²SCAN relaxation in a fixed cell for the elastic constants, 5 runs (8 atoms, 2,904 k-points, spin-polarised): from 73 s (3 steps) to 29 min (4 steps) on 16 vCPUs, summing to 41 min."]}}